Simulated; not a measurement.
{"formula": "La3InO6", "space_group": "Cmc2_1", "property": "point defect", "of": {"defect": "Pr on La's site", "site": ["La", "4a", 0, 0.1034, 0]}, "method": {"name": "HSE06 supercell at one k-point, with the atoms held where r²SCAN left them after a search in PBEsol, and corrected for its size, with the 4f electrons of Pr held in the core, as many as Pr³⁺ has", "program": "VASP 6.6.1, with our DFT code for the band gap and the permittivities, and pydefect 0.10.1 for the correction", "known_error": "This sort of defect wasn't checked systematically, but donors' levels deeper than 0.1 eV were 0.3 eV from measured ones on average, and anion vacancies' 0.5 eV; any level at which the 4f shell of Pr gains or loses an electron is missing, and so is any charge that needs one."}, "notes": ["An electron that might trap itself beside it wasn't sought. This Pr has no valence electron left to give once the defect's charge is 0, so at +2 the further holes are on the host's atoms. Only the nearest neighbours are listed, so longer bonds may be left out.", "The remaining notes are on the crystal's structure and ground state.", "The gap in r²SCAN is typically 20 to 30% too narrow, by our tests."], "caution": "Some of these results are doubtful; see the notes after them.", "structure": {"cell": {"a": 9.466, "b": 11.902, "c": 5.842}, "sites": [["La", "4a", 0, 0.1034, 0], ["La", "8b", 0.1958, 0.3934, 0.0432], ["In", "4a", 0, 0.314, 0.5678], ["O", "4a", 0, 0.2823, 0.2256], ["O", "4a", 0, 0.4681, 0.734], ["O", "8b", 0.1594, 0.0135, 0.2732], ["O", "8b", 0.1595, 0.2365, 0.7569]], "relaxed_in": "r²SCAN", "starting_structure": "a calculated one from the Alexandria database"}, "values": {"host_band_gap_eV": 4.28, "stable_charges": null, "transition_levels": [{"charges": "+2/0", "above_valence_band_eV": null, "below_conduction_band_eV": null}, {"charges": "0/-2", "above_valence_band_eV": null, "below_conduction_band_eV": null}]}, "ground_state": {"method": "r²SCAN", "program": "our DFT code", "energy_above_hull_meV_per_atom": 29, "magnetic_order": "none"}, "notes_on_the_results": {"notes": ["Charges from +4 to −2 were calculated, in a supercell of 60 atoms whose images lie 9.6 Å apart. There, at one mean-value k-point, away from Γ, VASP relaxed 23 defect structures with PBEsol, and then, with r²SCAN, the best at each charge that the defect held. A relaxation stops, often at its first step in the second functional, once it is predicted to gain under 4 meV more in the first or 8 meV in the second, and that gain is counted. One that runs out of steps may have up to 50 meV left. The size correction (after Kumagai and Oba) uses a static permittivity of 17.3 to 18.4 by axis. Of two sites it is on the one that is lowest at a charge of 0, by 0.01 eV in PBEsol. Its other charges were started only there, and on another site its levels may differ.", "VASP then ran HSE06 on five of the defect's structures and on the perfect cell, with the atoms held. Those are the states that were stable in r²SCAN or might become so, and the hybrid hasn't tested any other charge. The valence-band top is the perfect cell's highest level, moved by r²SCAN's step from its k-point to the true top, and the gap of 4.3 eV is HSE06's by our DFT code.", "The study in r²SCAN has these doubts. At a charge of −2, but for the move of the conduction-band bottom to HSE06's, electrons are bound hardly more deeply than in the perfect crystal, if at all, and may lie on the host. So that charge isn't counted. A hole traps itself beside it by 0.52 eV, and in the perfect crystal by 0.50 eV, so the defect hardly binds it, and the energy and levels at a charge of +1 aren't counted. Whether a charge more positive than 0 is stable isn't known, since that turns on an energy that this method can't give. Whether a charge more negative than 0 is stable isn't known, since that turns on an energy that this method can't give. The hybrid ran only on its structures, so a level beside a charge of +1 and −2 isn't settled here either.", "As the Fermi level rises through the gap, the defect's charge seems to go from +2 to 0, then −2. (+2/0) isn't settled, and came out 0.66 eV above the valence-band top and 3.62 eV below the conduction-band bottom. It takes more than one electron at once (negative U), and there the charge +1 lies 0.38 eV higher. (0/−2) isn't settled, and came out 3.99 eV above the valence-band top and 0.29 eV below the conduction-band bottom. It takes more than one electron at once (negative U), and there the charge −1 lies 0.44 eV higher.", "Counting from the valence-band top, the study from r²SCAN's energies, in the same gap, has (+2/+1) at 0.50 eV; (+1/0) at 0.52 eV; (0/−2) at 3.85 eV. That study's energy at a charge of +1 isn't plain r²SCAN's, whose self-interaction tends to spread a carrier. The trapped hole's energy is taken from its orbital, as calculated in the same structure without that carrier. Not all of that study's levels are settled.", "At a charge of 0, it has 7 O at 2.42 to 2.59 Å, where La had 7 O at 2.44 to 2.61 Å. At a charge of −2, it has 7 O at 2.38 to 2.63 Å, where La had 7 O at 2.44 to 2.61 Å, and one O atom has moved 0.8 Å off its site. At a charge of +2, it has 7 O at 2.35 to 2.63 Å, where La had 7 O at 2.44 to 2.61 Å, and lies 0.4 Å off the site, and 2 O atoms have moved 0.6 to 0.8 Å off their sites, and two O have formed a bond of 1.53 Å.", "At a charge of +2, HSE06 leaves a force of 0.8 eV/Å, net of any in the perfect cell, on an atom, so that state might gain up to some tenths of an eV by relaxing. With self-interaction taken out, the study in r²SCAN traps a hole 0.52 eV from the valence-band top, at a charge of +1. Methods can differ by half an eV or more on such a carrier, even on one structure.", "The 4f electrons of Pr are held in the core, so any band edge, level or trapping that they would bring is left out. That near the conduction-band bottom, and at so high a charge, (0/−2) may not lie in the gap at all, given the error of the correction for the cell's size.", "HSE06 often makes so wide a gap too narrow, by a few tenths of an eV or, in the widest, by over 2 eV, so levels may lie further from one edge or both than is given, and one just inside the true gap may be missed."]}, "run_times": {"this_property": ["Our DFT code, r²SCAN single point (20 atoms, 32 k-points): 20 s on 4 vCPUs (Intel Xeon Platinum 8488C).", "Our DFT code, HSE06 single point with band energies (20 atoms, 16 k-points, bands at 2 k-points): 47 s on 16 vCPUs (AMD EPYC 9R45).", "Our DFT code, r²SCAN single point with band energies (20 atoms, 54 k-points, bands at 4 k-points): 64 s on 4 vCPUs (AMD EPYC 7R43).", "Our DFT code, r²SCAN DFPT Γ-point phonons, permittivity and Born charges with their ground state (20 atoms, 32 k-points, further k-points of its own for the field's response): 1.7 min on 16 vCPUs (AMD EPYC).", "pydefect, finite-size charge corrections, 33 runs: 2 to 7 s each on 4 vCPUs, summing to 1.9 min.", "Its runs, timed or not, include those on the perfect crystal, and the semilocal search for the defect's structures."]}}